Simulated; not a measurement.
{"formula": "Mg3AgAu12", "space_group": "P4/mmm", "property": "optical response and colour of a metal", "method": {"name": "r²SCAN", "program": "dft", "known_error": "In our tests on 21 metals, its reflectance near 633 nm missed the measured one by 4 percentage points in the median, but by 19 to 28 in copper, TiN and AuAl₂, and in an earlier test by 38 in VN."}, "notes": ["The spectrum is that of independent particles, without local fields or spin–orbit coupling. The free electrons' damping isn't calculated, but taken as 0.1 eV. The transitions between bands are smeared by 0.1 eV, and their lifetimes, which would smooth peaks and dips, are left out.", "A reflectance is a flat surface's at normal incidence, and the colour is that of its mirror reflection in daylight. They and ε are means over polarisations. The film is free-standing and has that mean ε, and the sunlight is AM1.5G. The sphere is far smaller than the wavelength, and a value for a range is a mean over photon energy. The dip is the lowest clear local minimum from 390 to 750 nm, and its place is only rough.", "r²SCAN puts the filled d bands of Au too high, so any transitions from them begin too low, in a true metal by some tenths of an eV.", "The lowest plasmon is taken as the first energy at which ε₁ rises through zero with an ε₂ under 2, or under 5 if that zero is sharp."], "values": {"unscreened_plasma_energy_of_free_electrons_eV": 7.65, "least_unscreened_plasma_energy_over_polarisations_eV": 7.34, "polarisation_of_plasmon_and_onset": "none, as they are those of the mean ε", "lowest_plasmon_eV": null, "interband_onset_eV": null, "reflectance_percent": {"450 nm": 50, "550 nm": 65, "633 nm": 81, "650 nm": 84}, "permittivity_at_633_nm": {"ε1": -12, "ε2": 5.1}, "dip_in_reflectance": {"wavelength_nm": 460, "reflectance_percent": 50}, "interband_ε2": {"0.5 eV": 69, "0.75 eV": 31, "1 eV": 13, "1.25 eV": 7.3, "1.5 eV": 4.8, "2 eV": 4.6, "3 eV": 8.7, "5 eV": 4.2}, "plasmonic_quality_−ε1/ε2_at_633_nm": 2.4, "colour_CIELAB": {"L*": 85, "a*": 8, "b*": 14, "C*": 16}, "sunlight_absorbed_by_an_opaque_piece_percent": 20, "daylight_through_a_10_nm_film_percent": 47, "width_of_hyperbolic_range_eV": 0.0, "absorption_of_a_small_sphere_in_water_um2_per_um3": {"400 to 700 nm": 27, "700 to 1350 nm": 1.3}, "mean_interband_ε2_from_800_to_2500_nm": 20}, "structure": {"cell": {"a": 4.116, "c": 16.361}, "sites": [["Mg", "1a", 0, 0, 0], ["Mg", "2g", 0, 0, 0.2507], ["Ag", "1b", 0, 0, 0.5], ["Au", "1c", 0.5, 0.5, 0], ["Au", "1d", 0.5, 0.5, 0.5], ["Au", "2h", 0.5, 0.5, 0.2488], ["Au", "4i", 0, 0.5, 0.1246], ["Au", "4i", 0, 0.5, 0.3728]], "relaxed_in": "r²SCAN", "starting_structure": "a calculated one from the Alexandria database"}, "ground_state": {"method": "r²SCAN", "program": "dft", "energy_above_hull_meV_per_atom": 12, "magnetic_order": "none"}, "notes_on_the_results": {"notes": ["The free electrons' plasma energy is 7.65 eV (7.8 across c and 7.3 along c). The mean ε₁ first rises through zero at 6.30 eV, but with an ε₂ of 3.5 that is too damped to count as a plasmon. With such a loss a zero counts only if its width is under a fifth of its energy, and this one's width is 6.02 eV. The mean ε has no plasmon up to 23 eV.", "Up to 8 eV, the mean ε₂ of the transitions between bands has a local peak of 9.5 at 2.8 eV. It is already over 1 at 0.3 eV, the lowest energy that is looked at, so no onset is given.", "The absorption of a small sphere of it in water has no strong, clear peak between 0.5 and 5 eV, but rises to 93 μm² per μm³ by 5 eV. The sphere's plasmon needs ε₁ near −3.5 and a small ε₂."]}, "run_times": {"this_property": ["r²SCAN single point with independent-particle optics (16 atoms, 256 k-points, 128-point k-mesh for the optics, 227 bands, k·p interpolation between the k-points): 4.8 min on 4 vCPUs (Intel Xeon)."]}}